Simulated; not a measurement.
{"formula": "C6H8BKN4", "space_group": "Cmc2_1", "property": "second-order optical susceptibility", "method": {"name": "r²SCAN perturbation theory to third order, for the electrons at low frequency with the ions held, on the structure from r²SCAN+rVV10", "program": "The DFT code, with our own scripts for the figures over directions", "known_error": "In our tests on 17 crystals with gaps over 1.5 eV in r²SCAN, a main entry was typically 15% from the one measured with infrared light and at worst 3 times it, in NaNO₂, and small entries were far rougher."}, "notes": ["The response has local fields but no excitons, and keeps r²SCAN's own gap, which is about 4.9 eV on its k-mesh, though a mesh can miss the band edges.", "d is half of χ⁽²⁾, in Voigt's notation with x, y and z along a, b and c. Symmetry, and Kleinman's at low frequency, gives the entries that aren't listed, and all change sign in the inverted crystal.", "A powder's d is Kurtz and Perry's root mean square over orientations, which ignores phase matching. The largest d is a size, without its sign.", "Miller's ratio is the powder's d over the cube of the mean linear susceptibility.", "The groups that contain hydrogen are held in one orientation here. In a real crystal such groups often turn or are disordered, which can average their share of the effect away.", "The remaining notes are on the crystal's structure and ground state.", "The gap in r²SCAN+rVV10 is typically 20 to 30% too narrow, by our tests."], "values": {"powder_d_pm_per_V": 0.23, "largest_d_with_pump_and_harmonic_polarised_alike_pm_per_V": 0.55, "light_polarised_for_that_d": "along c", "d_pm_per_V": {"d33": 0.55, "d32": -0.12, "d31": 0.0}, "refractive_indices_for_light_polarised": {"along a": 1.634, "along b": 1.602, "along c": 1.575}, "miller_ratio_pm_per_V": 0.059}, "structure": {"cell": {"a": 16.844, "b": 5.745, "c": 8.62}, "sites": [["K", "4a", 0, 0.0418, -0.0046], ["B", "4a", 0, 0.4872, 0.2285], ["C", "8b", 0.1271, 0.434, 0.8969], ["C", "8b", 0.161, 0.1023, 0.7881], ["C", "8b", 0.1828, 0.2571, 0.9065], ["N", "8b", 0.0759, 0.3821, 0.7812], ["N", "8b", 0.0966, 0.1778, 0.7126], ["H", "4a", 0, 0.2953, 0.2868], ["H", "4a", 0, 0.4811, 0.0885], ["H", "8b", 0.12, 0.4101, 0.4655], ["H", "8b", 0.189, 0.059, 0.2539], ["H", "8b", 0.2322, 0.2453, 0.9856]], "relaxed_in": "r²SCAN+rVV10", "starting_structure": "a measured one from the Crystallography Open Database"}, "ground_state": {"method": "r²SCAN+rVV10", "program": "dft", "energy_above_hull_meV_per_atom": 253, "magnetic_order": "none"}, "notes_on_the_results": {"notes": ["The remaining notes are on the crystal's structure and ground state.", "Its volume ends 5% smaller than in the measured structure from which it began. The calculation leaves out thermal and zero-point expansion."]}, "run_times": {"this_property": ["r²SCAN DFPT Raman tensors and χ⁽²⁾ with their ground state (40 atoms, 18 k-points, further k-points of its own for the field's response): 44 s on 16 vCPUs (AMD EPYC)."]}}